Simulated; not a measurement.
{"formula": "V3Ir", "space_group": "Pm-3n", "property": "relaxed structure and ground state", "method": {"name": "LAK", "program": "VASP 6.6.1", "in_general": "The crystal is relaxed with density functional theory in VASP, a plane-wave PAW code, using LAK, a meta-GGA functional, with spin. DFT starts from a learned potential's guess (PET-MAD or PET-OMat) where that lies near the starting structure, and from the starting structure too where the guess goes far. A few collinear magnetic orders are tried wherever a moment survives, and the relaxation keeps the starting symmetry unless such an order lowers it. All this is at 0 K, for perfectly ordered crystals, without zero-point energy, spin–orbit coupling, a Hubbard U or long-range dispersion forces. VASP gives the energies, forces and stresses, and our own optimiser moves the atoms and the cell, with the stress corrected for the finite cutoff."}, "values": {"volume_Å3_per_atom": 13.84, "density_g_per_cm3": 10.35, "formation_energy_eV_per_atom": -0.55, "band_gap_eV": 0.0, "magnetic_order": "none"}, "structure": {"cell": {"a": 4.802}, "sites": [["V", "6c", 0.25, 0, 0.5], ["Ir", "2a", 0, 0, 0]], "relaxed_in": "LAK", "starting_structure": "a measured one from the Crystallography Open Database", "before_relaxation": {"space_group": "Pm-3n", "cell": {"a": 4.786}, "sites": [["V", "6c", 0.25, 0, 0.5], ["Ir", "2a", 0, 0, 0]]}}, "measured": ["Measured at an unlisted temperature: a = 4.786 Å (Giessen et al., Journal of the Less-Common Metals 13, 62, 1967; COD 1523683). The relaxed volume is 1.0% larger."], "notes_on_the_results": {"notes": ["Relaxed V₃Ir: space group Pm-3n, 8 atoms in the primitive cell, 13.84 Å³ per atom, 10.35 g/cm³", "Neighbours: V has 10 V (2 at 2.40 and 8 at 2.94 Å) and 4 Ir at 2.68 Å. Ir has 12 V at 2.68 Å [icosahedron].", "Formation energy: −0.550 eV per atom, from bcc V (space group Im-3m, antiferromagnetic in LAK, unlike the real metal) and fcc Ir (space group Fm-3m).", "Magnetism: no moments. No lower state came from starting with parallel or opposed spins.", "Band gap (LAK): none, so it is a metal. The density of states at the Fermi level, averaged over about 0.1 eV, is 0.41 per eV per atom."]}, "run_times": {"this_calculation": ["VASP, LAK single point, 7 runs: from 95 s (8 atoms, 256 k-points, light settings) to 57 min (16 atoms, 128 k-points, spin-polarised, light settings) on 4 vCPUs (Intel Xeon), summing to 82 min.", "VASP, LAK single point, 2 runs (16 atoms, 128 k-points, spin-polarised, light settings): 63 min to 1.9 h each on 16 vCPUs (AMD EPYC).", "The learned potential PET-OMat, finite-difference Hessian to precondition DFT's relaxation (8 atoms): 12 s on 4 vCPUs (AMD EPYC).", "VASP, LAK relaxation (8 atoms, 256 k-points, 3 steps): 5.8 min on 4 vCPUs (Intel Xeon).", "VASP, LAK single point with band energies (8 atoms, 500 k-points, bands at 72 k-points): 7.8 min on 4 vCPUs (Intel Xeon).", "Together these used 54 vCPU-hours."]}}